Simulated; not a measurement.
{"formula": "NH6AsO4", "space_group": "I-42d", "property": "the elastic constants, and the bulk, shear and Young's moduli, in a hybrid", "method": {"name": "small strains in a hybrid, starting from the crystal as relaxed in r²SCAN0", "program": "dft", "run_in": "r²SCAN0", "in_general": "The crystal is strained slightly along each independent direction, in the hybrid that relaxed it and its own magnetic order. Each cell's atoms are relaxed on a coarse k-mesh, and r²SCAN's change of stress on a fine one corrects for that, except in a magnetic or correlated insulator, or where a strain nearly closes r²SCAN's gap. The moduli are Hill's means at 0 K. The DFT code relaxes the crystal and each strained cell's atoms, and gives the stresses. Our own scripts combine them and fit the constants.", "caveats": ["In the real crystal, the H of each of the shortest hydrogen bonds lies in one of two places at random. Here it lies midway between them."]}, "values": {"bulk_modulus_in_GPa": null, "shear_modulus_in_GPa": null, "Young's_modulus_in_GPa": null}, "structure": {"cell": {"a": 7.533, "c": 7.821}, "sites": [["N", "4a", 0, 0, 0], ["H", "8d", 0.3452, 0.25, 0.125], ["H", "16e", 0.0198, 0.6104, 0.3238], ["As", "4b", 0, 0, 0.5], ["O", "16e", 0.0918, 0.6594, 0.8702]], "relaxed_in": "r²SCAN0", "starting_structure": "a calculated one from the Materials Project"}, "notes_on_the_results": {"notes": ["There are no elastic constants in r²SCAN0. The strained cells are first relaxed in r²SCAN, from the hybrid's structure. There a strain of about 1% moves atoms by up to 0.20 Å, too far for the stresses to be taken as linear in it, and one cell gains 3 meV per atom by that. So in that functional, and at that lattice, the crystal is very soft along that motion, or unstable."]}, "run_times": {"this_calculation": ["r²SCAN relaxation in a fixed cell for the elastic constants, 5 runs (24 atoms, 5×5×5 k-mesh): from 12 s (5 steps) to 2.2 min (21 steps) on 16 vCPUs (AMD EPYC), summing to 4.5 min."]}}